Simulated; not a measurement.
{"formula": "TaPd6Au5", "space_group": "Cmmm", "property": "Mössbauer parameters", "of": {"nucleus": "197Au"}, "method": {"name": "r²SCAN", "program": "dft", "known_error": "Those of linear gold(I) were 11 to 38% too small, and those of square-planar gold(III) up to 1.9 mm/s off, most of all where the measured one is near zero."}, "notes": ["Spin–orbit coupling is left out, which can move the gradients at and beside Ta and Au. In our tests it moved some heavy elements' by next to nothing, and Bi's in Bi₂Se₃ by over half."], "structure": {"cell": {"a": 4.064, "b": 12.215, "c": 7.768}, "sites": [["Ta", "2a", 0, 0, 0], ["Pd", "4l", 0, 0.5, 0.2365], ["Pd", "8n", 0, 0.1616, 0.2437], ["Au", "2d", 0, 0, 0.5], ["Au", "4i", 0, 0.334, 0], ["Au", "4j", 0, 0.3338, 0.5]], "relaxed_in": "r²SCAN", "starting_structure": "a calculated one from the Alexandria database"}, "values": {"sites": {"Au1": {"isomer_shift_mm_per_s": null, "quadrupole_splitting_mm_per_s": -0.6, "Vzz_1e21_V_per_m2": -5.18, "asymmetry": 0.74, "Vzz_axis": "along b"}, "Au2": {"isomer_shift_mm_per_s": null, "quadrupole_splitting_mm_per_s": -0.9, "Vzz_1e21_V_per_m2": -8.5, "asymmetry": 0.04, "Vzz_axis": "along c"}, "Au3": {"isomer_shift_mm_per_s": null, "quadrupole_splitting_mm_per_s": -0.35, "Vzz_1e21_V_per_m2": -3.14, "asymmetry": 0.52, "Vzz_axis": "along a"}}}, "ground_state": {"method": "r²SCAN", "program": "dft", "energy_above_hull_meV_per_atom": 0, "magnetic_order": "none"}, "notes_on_the_results": {"notes": ["The parameters are for atoms at rest. Velocities are for the γ ray of 77.3 keV. The splitting has the sign of eQVzz, for the ground level's tabulated quadrupole moment Q of +547 mb (Stone, IAEA, INDC(NDS)-0833, 2021). A site's number counts its element's sites in the structure's order.", "At Au1 the isomer shift comes out as +0.60 mm/s.", "At Au2 the isomer shift comes out as +2.05 mm/s.", "At Au3 the isomer shift comes out as +0.48 mm/s.", "By Löwdin's projections in the DFT code, Au1's d orbitals hold 9.75 electrons, and dxy + dx²−y² − (dxz + dyz)/2 − dz² is +0.01, with z along the axis of Vzz; Au2's d orbitals hold 9.64 electrons, and dxy + dx²−y² − (dxz + dyz)/2 − dz² is −0.05, with z along the axis of Vzz; Au3's d orbitals hold 9.75 electrons, and dxy + dx²−y² − (dxz + dyz)/2 − dz² is +0.01, with z along the axis of Vzz. These counts move charge from anions to cations, so they compare only between sites with like neighbours, and to about 0.03 electron. A positive imbalance makes Vzz more positive, but uneven p orbitals, which aren't counted, often outweigh it.", "The isomer shift is against a source in Pt, from the density at the nucleus by a straight line that is fitted to the measured shifts of 12 sites. It misses those by nearly a fifth of their range, so the shift isn't given as a value."]}, "run_times": {"this_property": ["r²SCAN single point with electric field gradients (12 atoms, 960 k-points): 1.9 min on 4 vCPUs (Intel Xeon).", "r²SCAN single point with electric field gradients on a coarser k-mesh as a check (12 atoms, 480 k-points): 53 s on 4 vCPUs (Intel Xeon).", "r²SCAN single point (12 atoms, 480 k-points): 18 s on 16 vCPUs (AMD EPYC).", "Together these used 16 vCPU-minutes."]}}